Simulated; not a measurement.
{"formula": "EuCl2·2H2O", "space_group": "C2/c", "property": "refractive index and optical absorption", "method": {"name": "r²SCAN+rVV10 by independent particles, moved to HSE06's gap, without excitons, local fields, phonons or spin–orbit coupling", "program": "dft", "known_error": "We have no test on magnets, and in our tests on 54 other crystals with direct gaps over 1.2 eV, it missed the refractive index measured below the gap by 3% on average."}, "notes": ["The onsets share the error of HSE06's gap. In our tests on three rock-salt chalcogenides of divalent europium, HSE06's gap was 1 to 1.5 eV narrower than the measured one, and we have no test on its other compounds.", "The remaining notes are on the crystal's structure and ground state.", "r²SCAN can make the volume of a compound of divalent Eu 5% too small.", "r²SCAN puts europium's filled 4f states too high, so the real gap may be much wider than r²SCAN's.", "r²SCAN+rVV10 can choose the wrong magnetic order, or give one to a crystal that really has none."], "caution": "Some of these results are doubtful; see the notes after them.", "values": {"refractive_index_at_long_wavelengths": 1.69, "electronic_permittivity": 2.85, "refractive_index_at_589_nm": 1.71, "refractive_index_at_589_nm_by_polarisation": {"at 14° from a": 1.69, "along b": 1.7, "at 30° from c": 1.74}, "birefringence_at_long_wavelengths": 0.05, "birefringence_at_589_nm": 0.052, "abbe_number": 40, "onset_of_direct_absorption_at_1_per_μm_eV": 4.2, "onset_above_band_gap_eV": 0.71, "onset_of_direct_absorption_at_10_per_μm_eV": 4.42, "direct_absorption_at_589_nm_per_μm": 0, "efficiency_of_an_ideal_solar_cell_0.5_μm_thick_by_direct_absorption_percent": 0.1}, "structure": {"cell": {"a": 11.59, "b": 6.316, "c": 6.597, "beta": 106.19}, "sites": [["Eu", "4e", 0, 0.2428, 0.25], ["O", "8f", 0.109, 0.0829, 0.9732], ["H", "8f", 0.1221, 0.1962, 0.8792], ["H", "8f", 0.1898, 0.0448, 0.0574], ["Cl", "8f", 0.1474, 0.4075, 0.6554]], "relaxed_in": "r²SCAN+rVV10", "starting_structure": "a guess, made by putting other elements into another crystal's structure, and relaxing or resizing it with learned potentials"}, "ground_state": {"method": "r²SCAN+rVV10", "program": "dft", "energy_above_hull_meV_per_atom": 0, "magnetic_order": "ferromagnetic", "kind_of_order_is_decided_in_this_method": false}, "notes_on_the_results": {"notes": ["Every transition is moved up by 2.19 eV, which makes the least direct gap 3.50 eV, as in HSE06. That is also its band gap, to within 0.02 eV.", "The transition across r²SCAN+rVV10's least direct gap, at Γ, is weak: its Kane energy 2|p|²/m is 0.02 eV, as a mean over polarisations. That is summed over the 10 transitions within about 0.03 eV of the lowest. No transition at that point up to 3.0 eV higher has a mean Kane energy of 1 eV.", "Direct absorption that is under 1 per μm, but can still matter in a thick piece, begins at the least direct gap of 3.50 eV.", "The polarisations' onsets lie close together: their spread, from where one reaches 1 per μm to where all do, is 0.03 eV.", "Up to 11 eV, the mean ε₂, smoothed by 0.1 eV, has peaks of 0.84 at 4.6 eV, 0.57 at 6.2 eV and 4.5 at 10.7 eV.", "The shift exceeds the gap that it corrects, so the strength of the absorption near the edge is uncertain. Where that absorption is strong, the index is uncertain too, even at long wavelengths. In a magnet one shift for all transitions is crude, and those within an ion's own shell, which colour many such crystals, are missing. Local fields would lower the index and the absorption most for light polarised perpendicular to its layers. In our tests on four layered semiconductors, that index less the one within the layers was 0.2 to 0.6 too high, so a large birefringence may be half the real one, and a small one many times too small or of the wrong sign. r²SCAN+rVV10 misplaces the f levels of Eu, so the transitions from or to them are unreliable.", "The remaining notes are on the crystal's structure and ground state.", "The magnetic order is undecided, since the lowest states are too close to rank with confidence.", "The gap depends on the order: in r²SCAN+rVV10 and on the same k-points, another state, with opposed spins and no net moment, has a gap that is 0.11 eV wider."]}, "run_times": {"this_property": ["HSE06 single point with band energies (18 atoms, 48 k-points, bands at 3 k-points, spin-polarised): 26 s on 16 vCPUs (AMD EPYC).", "r²SCAN+rVV10 single point with independent-particle optics (18 atoms, 6×6×6 k-mesh, 130 bands, k·p interpolation between the k-points, spin-polarised): 67 s on 16 vCPUs (AMD EPYC).", "r²SCAN+rVV10 single point with independent-particle optics (18 atoms, 6×6×6 k-mesh, 1 k-point for the optics, 48 empty bands, spin-polarised): 54 s on 16 vCPUs (AMD EPYC).", "Together these used 39 vCPU-minutes."]}}